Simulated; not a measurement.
{"formula": "Sr2MgRuO6", "space_group": "Fm-3m", "property": "magnetocrystalline anisotropy and orbital moments", "method": {"name": "r²SCAN with spin–orbit coupling, by second variation with a local stand-in for r²SCAN's exchange–correlation kernel in the spins' response", "program": "dft", "known_error": "On 20 ferromagnetic metals in our tests, given their measured structures and orders, it had the measured easy direction for 15 and the anisotropy constant within a factor of two for 10, but another order can reverse its sign."}, "notes": ["These values belong to the calculated collinear order, which may well not be the real one, and another order would have others.", "The finest k-mesh has 343 points, with 77 empty bands and a smearing of 0.1 eV.", "By its cubic symmetry the crystal has no anisotropy of second order.", "The remaining notes are on the crystal's structure and ground state.", "Without a U, r²SCAN can turn an insulating oxide or halide with moments into a metal.", "r²SCAN can give a metal moments that are too large, or that the real one lacks, and can choose the wrong order."], "caution": "The crystal's structure or ground state is in some doubt; see the notes after the results.", "values": {"anisotropy_constant_MJ_per_m3": null}, "structure": {"cell": {"a": 7.853}, "sites": [["Sr", "8c", 0.25, 0.25, 0.25], ["Mg", "4a", 0, 0, 0], ["Ru", "4b", 0.5, 0.5, 0.5], ["O", "24e", 0.2576, 0, 0]], "relaxed_in": "r²SCAN", "starting_structure": "a calculated one from the Open Quantum Materials Database"}, "ground_state": {"method": "r²SCAN", "program": "dft", "energy_above_hull_meV_per_atom": 0, "magnetic_order": "ferromagnetic"}, "notes_on_the_results": {"notes": ["None of the figures below is given as a value, since it is an oxide or a halide that comes out as a metal, which is often false and then spoils the anisotropy.", "Spin–orbit coupling is added to the collinear state by second variation. In r²SCAN the spin moments within atomic spheres are Ru 1.07, O 0.07 μB. The net spin moment gives μ₀M = 0.19 T.", "Orbital moments within atomic spheres, in second variation, with the spins along a, and positive where parallel to the atom's spin: Ru −0.052 μB.", "The remaining notes are on the crystal's structure and ground state.", "The Ru ions lie on a symmetry axis and, by a rough count from the net moment, may have their d level partly filled. Uniform strains that split it led to no clearly lower state, but no run started from a Jahn–Teller distortion that alternates from ion to ion. So r²SCAN could have missed a gap that needs such a distortion, or an order of the orbitals or charges.", "The ground state leaves out spin–orbit coupling, which is strong on Ru, and can change or remove the moments, and with them the order and any gap."]}, "run_times": {"this_property": ["r²SCAN single point with force-theorem magnetic anisotropy (10 atoms, 7×7×7 k-mesh, spin-polarised): 16 s on 4 vCPUs (AMD EPYC)."]}}